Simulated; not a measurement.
{"formula": "BiCdO2Br", "space_group": "P2_1/m", "property": "refractive index and optical absorption", "method": {"name": "r²SCAN+rVV10 by independent particles, moved to HSE06's gap, without excitons, local fields, phonons or spin–orbit coupling", "program": "dft", "known_error": "In our tests on 54 crystals with direct gaps over 1.2 eV, it missed the refractive index measured below the gap by 3% on average, while Abbe numbers were about a quarter too high, and absorption near the edge was often only half the measured."}, "notes": ["If p, d or f levels of Bi form a band edge, spin–orbit coupling mixes them, which can shrink the spread between polarisations.", "The onsets share the error of HSE06's gap. In our tests on 150 semiconductors to which it gave 1 to 4 eV, HSE06 missed the measured gap by 0.3 eV on average, and was up to about 1 eV too narrow in ionic ones.", "Coordinates of k are in the reciprocal axes of the conventional cell.", "The remaining notes are on the crystal's structure and ground state.", "Without spin–orbit coupling, a wide gap in r²SCAN+rVV10 of an oxide of Bi is typically within about 10% of the measured edge of absorption.", "With spin–orbit coupling a gap in r²SCAN+rVV10 is usually too narrow, so it needn't be nearer the real one than the gap without."], "caution": "Some of these results are doubtful; see the notes after them.", "values": {"refractive_index_at_long_wavelengths": 2.16, "electronic_permittivity": 4.68, "refractive_index_at_589_nm": 2.24, "refractive_index_at_589_nm_by_polarisation": {"at 27° from a": 2.2, "along b": 2.23, "at 16° from c": 2.29}, "birefringence_at_long_wavelengths": 0.083, "birefringence_at_589_nm": 0.092, "abbe_number": 21, "onset_of_direct_absorption_at_1_per_μm_eV": 3.91, "onset_above_band_gap_eV": 0.25, "onset_of_direct_absorption_at_10_per_μm_eV": 4.41, "direct_absorption_at_589_nm_per_μm": 0, "efficiency_of_an_ideal_solar_cell_0.5_μm_thick_by_direct_absorption_percent": 0.1}, "structure": {"cell": {"a": 6.345, "b": 4.146, "c": 7.653, "beta": 101.57}, "sites": [["Bi", "2e", 0.1817, 0.25, 0.4047], ["Cd", "2e", 0.153, 0.25, 0.9067], ["O", "2e", 0.9609, 0.25, 0.5948], ["O", "2e", 0.9876, 0.25, 0.1448], ["Br", "2e", 0.5383, 0.25, 0.8089]], "relaxed_in": "r²SCAN+rVV10", "starting_structure": "a calculated one from the Open Quantum Materials Database"}, "ground_state": {"method": "r²SCAN+rVV10", "program": "dft", "energy_above_hull_meV_per_atom": 0, "magnetic_order": "none"}, "notes_on_the_results": {"notes": ["Every transition is moved up by 0.64 eV, which makes the least direct gap 3.90 eV, as in HSE06. The band gap in HSE06 is 3.66 eV, and without phonons nothing is absorbed between the two.", "The transition across r²SCAN+rVV10's least direct gap, at the zone-boundary point k = (0, 0, 0.5), is allowed: its Kane energy 2|p|²/m is 2.53 eV, as a mean over polarisations.", "Some polarisation reaches 1 per μm at 3.90 eV, and at 4.22 eV all of them do, a spread of 0.32 eV. The first polarisation lies at 26° from c and the last along b, 90° apart.", "Up to 11 eV, the mean ε₂, smoothed by 0.1 eV, has a peak of 6.6 at 5.9 eV.", "Spin–orbit coupling, which is left out, narrows the least direct gap by 0.16 eV, and may move the onsets by as much.", "The remaining notes are on the crystal's structure and ground state.", "An estimate puts this formula's other structure higher. It rests on a stored DFT result in the DFT code's r²SCAN, shifted by a fit to the scale of the DFT code's r²SCAN+rVV10. Only the shift depends on a structure that a learned potential relaxed."]}, "run_times": {"this_property": ["HSE06 single point with band energies (10 atoms, 45 k-points, bands at 7 k-points): 11 s on 16 vCPUs (AMD EPYC).", "r²SCAN+rVV10 single point with independent-particle optics (10 atoms, 80 k-points, 93 bands, k·p interpolation between the k-points): 62 s on 4 vCPUs (Intel Xeon).", "r²SCAN+rVV10 single point with independent-particle optics (10 atoms, 80 k-points, 1 k-point for the optics, 19 empty bands): 25 s on 4 vCPUs (AMD EPYC).", "Together these used 8.7 vCPU-minutes."]}}